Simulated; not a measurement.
{"series": "TaCp(CO)* (Cp is cyclopentadienyl, C5H5), on the clean faces of conductors", "what_changes": "the face", "about": "These values are gathered from the members' own records, and the series may have further members that aren't given here. A pair of members is compared in the methods that have both. The methods disagree on it if two put it in opposite orders, each by more than any stated margin, and it's otherwise too close to tell if one is within that margin. Signs are counted likewise. A percentage is null where the mean size is within the margin. Agreement between methods doesn't show that they're right.", "quantities": [{"quantity": "the energy of Ta(solid) + 6 CH4(g) + H2O(g) → TaCp(CO)* + 10.5 H2(g), in eV", "methods_and_checks": ["Plane-wave PAW DFT. rev-vdW-DF2 made the structures and vibrations, from starts that learned potentials proposed, and r²SCAN+rVV10, optB88-vdW and RPBE are single points on those structures. optB88-vdW is close kin to rev-vdW-DF2, so their agreement shows little, and RPBE has no dispersion, so it binds large fragments too weakly. A star marks what is adsorbed. Each fragment is alone in its cell on a clean face, where a film that grows is crowded and rough. Energies are electronic, with no zero-point energy unless they say so. Against 9 binding energies of H, O and small molecules on Ru, Rh and Ir, derived from measurements, the mean absolute error was 0.33 eV (29% of the mean size) in rev-vdW-DF2, 0.49 (43%) in r²SCAN+rVV10, 0.33 (29%) in optB88-vdW and 0.29 (25%) in RPBE. In rev-vdW-DF2, all of them were too strong. RPBE's error is mostly that of NH₃ and two alkanes, which it binds too weakly or not at all. In rev-vdW-DF2, 7 differences between them of over 0.2 eV (0.61 on average) were 25% off, and 100% had the right sign. So rev-vdW-DF2 missed our pass mark (0.2 eV and 25%, with differences under 50% off and 85% right in sign). Trends between faces are barely tested. No measured case had a halogen, a precursor or a large ligand, or was on Mo or a compound. In all 26 whole reactions that were checked against tabulated enthalpies (of metal halides, carbonyls and RuO₄), all four methods put the way from the gaseous precursor to the film too far uphill, by a mean 1.6 to 1.9 eV a molecule (47% to 57% of the mean size). Their spread doesn't show this error, and how it's shared among the steps is unknown."], "members": [{"member": "Al₃Ta(110)", "rev-vdW-DF2": 5.65, "r²SCAN+rVV10": 6.49, "optB88-vdW": 5.53, "RPBE": 7.37}, {"member": "TaSi₂(10-12)", "note": "It moves an atom of the slab by 0.97 Å, so it doesn't simply lie on the face as that was cut.", "rev-vdW-DF2": 5.01, "r²SCAN+rVV10": 5.73, "optB88-vdW": 4.88, "RPBE": 7.17}, {"member": "ε-TaN(10-11)", "rev-vdW-DF2": 3.64, "r²SCAN+rVV10": 4.29, "optB88-vdW": 3.5, "RPBE": 5.77}], "agreement": {"margin": 0.05, "all methods but RPBE": {"on_each_member's_sign": {"agree": 3, "disagree": 0}, "on_each_pair's_order": {"agree": 3, "disagree": 0}}, "all methods": {"on_each_member's_sign": {"agree": 3, "disagree": 0}, "on_each_pair's_order": {"agree": 3, "disagree": 0}}, "r²SCAN+rVV10 against rev-vdW-DF2": {"on_each_member's_sign": {"agree": 3, "disagree": 0}, "on_each_pair's_order": {"agree": 3, "disagree": 0}, "mean_difference": 0.737, "mean_absolute_difference_as_percent_of_the_mean_size": 15.5, "mean_absolute_difference_in_changes_between_members_as_percent_of_their_mean_size": 9.5}, "optB88-vdW against rev-vdW-DF2": {"on_each_member's_sign": {"agree": 3, "disagree": 0}, "on_each_pair's_order": {"agree": 3, "disagree": 0}, "mean_difference": -0.13, "mean_absolute_difference_as_percent_of_the_mean_size": 2.7, "mean_absolute_difference_in_changes_between_members_as_percent_of_their_mean_size": 1.0}, "RPBE against rev-vdW-DF2": {"on_each_member's_sign": {"agree": 3, "disagree": 0}, "on_each_pair's_order": {"agree": 3, "disagree": 0}, "mean_difference": 2.0, "mean_absolute_difference_as_percent_of_the_mean_size": 42.0, "mean_absolute_difference_in_changes_between_members_as_percent_of_their_mean_size": 21.9}}}]}